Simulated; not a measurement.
{"material": "amorphous B₆₄Si₁₉Al₁₇ oxynitride with 50% N", "nominal_atomic_percent": {"Al": 7.47, "B": 28.12, "N": 28.03, "O": 28.03, "Si": 8.35}, "how_its_cells_were_made": "The learned potential PET-MAD-S 1.6 cooled 6 melts of about 99 atoms (starting temperature 3200 to 4200 K) at 88 to 120 K/ps, with its pressure corrected to DFT's, to 45% of their starting temperature, and then to 300 K in a few ps. VASP, in r²SCAN+rVV10 without spin, then relaxed each glass's atoms and volume at 0 K. Springs kept the hot anions from pairing. So fast a quench leaves more disorder than a real glass has, and the composition may really crystallise or unmix.", "caution": "Some of these results are doubtful; see the notes after them.", "cell": "Number 1 of 6. One cell's values scatter about the glass's.", "atoms_in_the_cell": {"Al": 8, "B": 28, "N": 28, "O": 28, "Si": 8}, "structure": {"method": "A learned potential's quench, last relaxed in r²SCAN+rVV10 by our DFT code.", "cubic_cell_side_angstrom": 10.372, "positions_angstrom": {"Al": [[8.27, 1.77, 7.67], [1.8, 9.23, 5.24], [7.06, 6.95, 0.48], [7.09, 0.01, 4.0], [8.04, 8.2, 8.07], [5.3, 2.86, 3.3], [7.21, 1.38, 1.56], [3.96, 10.26, 4.22]], "B": [[9.71, 7.28, 2.07], [7.67, 3.8, 5.58], [0.22, 8.27, 8.64], [6.0, 0.98, 8.86], [6.36, 3.93, 0.87], [5.09, 5.27, 9.63], [0.22, 3.52, 1.23], [0.29, 0.92, 0.96], [3.16, 5.88, 2.62], [5.82, 2.73, 6.67], [4.16, 2.2, 5.47], [0.14, 7.39, 6.56], [3.55, 5.85, 5.24], [5.83, 5.21, 5.11], [0.36, 8.87, 0.53], [10.14, 0.86, 4.71], [8.1, 2.06, 4.11], [9.51, 5.48, 0.16], [4.57, 1.29, 0.22], [7.68, 2.68, 9.75], [4.17, 7.85, 1.2], [2.01, 2.14, 10.34], [1.79, 4.28, 5.92], [9.31, 4.44, 8.66], [9.74, 5.37, 2.43], [8.91, 9.74, 1.79], [4.04, 4.34, 1.18], [6.84, 10.07, 6.84]], "N": [[1.0, 10.14, 0.43], [0.81, 2.25, 0.87], [1.02, 7.47, 5.56], [6.86, 1.87, 3.36], [4.92, 6.19, 5.65], [5.19, 3.63, 1.59], [9.81, 7.47, 7.68], [5.75, 10.32, 7.85], [9.82, 8.64, 1.65], [7.16, 2.76, 6.51], [4.07, 1.75, 4.22], [8.76, 0.83, 4.39], [8.94, 6.15, 1.36], [2.84, 6.18, 4.0], [7.57, 9.76, 2.23], [8.62, 3.36, 4.62], [10.12, 4.0, 2.5], [10.33, 6.5, 3.11], [7.47, 3.07, 0.72], [10.06, 1.61, 7.59], [5.57, 0.59, 1.01], [4.51, 2.68, 6.67], [0.36, 10.23, 5.57], [0.78, 4.66, 4.96], [8.26, 9.99, 7.31], [3.12, 1.32, 0.51], [7.31, 1.44, 9.17], [5.62, 7.91, 1.18]], "O": [[0.48, 9.52, 8.21], [5.36, 4.35, 4.19], [5.38, 9.64, 3.36], [3.04, 4.59, 2.11], [7.12, 5.06, 5.63], [3.42, 8.91, 0.75], [3.43, 9.87, 6.09], [8.95, 5.6, 9.31], [1.78, 3.07, 6.53], [3.11, 9.96, 8.78], [5.2, 5.73, 8.39], [4.94, 1.72, 9.35], [4.28, 7.99, 7.62], [0.52, 1.96, 4.24], [3.97, 4.84, 10.25], [8.41, 3.4, 8.77], [0.12, 4.51, 0.24], [6.43, 10.0, 5.57], [6.83, 7.43, 7.14], [0.06, 4.25, 7.95], [1.9, 2.58, 9.06], [7.8, 8.01, 9.76], [6.31, 5.22, 0.08], [3.48, 6.82, 1.72], [2.55, 9.43, 3.72], [2.82, 5.16, 6.2], [0.51, 7.88, 9.93], [9.33, 0.67, 1.38]], "Si": [[10.25, 3.44, 4.15], [2.68, 10.12, 10.36], [5.35, 6.85, 7.18], [1.15, 6.24, 4.37], [5.92, 9.49, 1.78], [4.15, 9.61, 7.58], [0.85, 2.79, 7.82], [9.98, 10.36, 7.07]]}}, "density": {"method": "The volume that VASP's r²SCAN+rVV10 gave after the learned potential's quench.", "known_error": "It was 4% from the measured density (root mean square) in 45 oxide glasses and dense films.", "g_per_cm3": 2.36}, "thermal_conductivity": {"method": "Calculated by the harmonic theory of Allen and Feldman, in r²SCAN+rVV10 without spin, by our plane-wave PAW DFT code. That relaxed the cell's atoms again at its volume, to 0.003 eV/Å, and found its force constants by perturbation theory, at 500 eV and Γ. They were interpolated to 4×4×4 wavevectors, with the long-ranged forces of the Born charges. A mode's diffusivity sums its couplings to the others by the heat flux, and we gave that sum's delta function a Gaussian's standard deviation of 2 meV, which is four spacings of the lower half of the modes. The modes have Bose–Einstein statistics, and the structure is frozen at every temperature. Anharmonicity, the long free paths of sound waves, any electrons' heat and a film's interfaces are left out.", "known_error": "It usually reads low, and it failed its check on films. For about 55 bulk oxide glasses at room temperature, it gave a median 0.8 of the measured value, and 0.65 to 1.1 for eight in ten. About a quarter of those were measured as diffusivities, which we multiplied by our own heat capacities. For 19 oxide and nitride films the median was 0.8 too, but that range was 0.5 to 1.6, and it predicted the changes between one laboratory's films no better than assuming none. In–Zn and In–Ga–Zn oxides read 0.45 to 0.75, and no oxide of Hf or Zr could be checked. Other temperatures are nearly unchecked, and the cold values can be much lower still, as Si₃N₄'s was at 100 K.", "at_300_k_w_per_m_k": 0.915, "along_x_y_and_z_at_300_k_w_per_m_k": [0.917, 0.894, 0.934], "by_temperature_w_per_m_k": {"100 K": 0.377, "150 K": 0.566, "200 K": 0.712, "250 K": 0.825, "300 K": 0.915, "400 K": 1.05, "500 K": 1.13, "600 K": 1.19}}, "dielectric_response": {"method": "Perturbation theory in r²SCAN+rVV10 by our DFT code, on a shifted 2×2×2 mesh, with the ions' part from the harmonic modes at Γ. One soft mode can dominate that part in a cell.", "known_error": "These weren't themselves checked against measurements. In 356 oxide cells both constants were a median 2% above those of a method in VASP, whose static constant erred by about 25% against measured oxides. That one was 1.6 to 1.8 times too high for five of nine films with much La or Zr, and only 0.4 to 0.6 of the four highest measured constants, those of Nb₂O₅, SrTa₂O₆, LaLuO₃ and a bismuth borate.", "electronic_dielectric_constant": 2.99, "static_dielectric_constant": 5.6, "mean_born_charges_e": {"Al": 2.7, "B": 2.07, "N": -2.06, "O": -1.74, "Si": 3.35}}, "notes_on_the_results": {"caution": ["In this cell, as last relaxed in r²SCAN+rVV10 by our DFT code, boron has only two neighbours within 2 Å at 3 of 28 sites. The learned potential's fast quench often leaves such atoms, which a real glass needn't have. In r²SCAN+rVV10, cells with them typically have a harmonic mode at 1,800 to 2,100 cm⁻¹, which cells without them lack."]}, "run_times": ["r²SCAN+rVV10 relaxation, perturbation theory with a field and Allen–Feldman sums in our DFT code (100 atoms): 371 s on 16 vCPUs (AMD EPYC)."]}